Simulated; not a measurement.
{"formula": "CaNiAs2", "space_group": "P4/nmm", "property": "relaxed structure and formation energy", "method": {"name": "r²SCAN", "program": "dft", "known_error": "On compounds other than oxides and halides in our tests, it missed measured formation enthalpies by 0.06 eV per atom and volumes by 1.6% on average. Its competing phases and elements may have used any of our builds. Put on one zero, their energies agreed within 0.13 meV per atom in nine of ten, but about one magnetic run in fifty ended in another state."}, "notes": ["A learned potential took the relaxation's first steps, and DFT finished it. No distortion of lower symmetry was looked for, except any that an order of spins or orbitals brings, so the crystal may be unstable against one.", "The hull is built from a list of measured and predicted phases of these elements, in the same method. Most of those were relaxed by a learned potential and then loosely by DFT, which in a few left the potential's cell as it was.", "In our tests the cohesive energies of 22 transition metals missed by 0.4 eV per atom on average, and a compound carries its elements' errors in proportion.", "The states at the Fermi level are averaged over about 0.1 eV.", "A label such as As1 counts that element's sites, in the structure's order.", "The formation energy is relative to fcc Ca, ferromagnetic fcc Ni and black As (not its usual form)."], "values": {"formation_energy_eV_per_atom": -0.754, "energy_above_hull_meV_per_atom": 48, "cohesive_energy_eV_per_atom": 3.87, "band_gap_eV": 0.0, "states_at_fermi_level_per_eV_per_atom": 0.52, "unenhanced_sommerfeld_coefficient_mJ_per_K2_per_mol_of_atoms": 1.22, "density_g_per_cm3": 5.39, "volume_Å3_per_atom": 19.15, "magnetic_order": "none", "dimensions_of_bonding": 3, "is_polar": false, "nearest_neighbours_Å": {"Ni–As": 2.33, "As–As": 2.79, "Ca–As": 3.06}, "neighbours": {"Ca": "8 As (4 at 3.06 and 4 at 3.09 Å) [1 more As at 3.83 Å]", "Ni": "4 As at 2.33 Å and 4 Ni at 2.79 Å [NiAs₄ tetrahedron, angles 107 to 115°]", "As1": "4 As at 2.79 Å and 4 Ca at 3.06 Å", "As2": "4 Ni at 2.33 Å and 4 Ca at 3.09 Å"}, "shortest_distances_of_other_pairs_Å": {"Ca–Ni": 3.25, "Ca–Ca": 3.95}, "lowest_mixture_of_other_formulas": [{"formula": "CaNi2As2", "space_group": "I4/mmm", "share_of_atoms": 0.417, "formation_energy_eV_per_atom": -0.726, "structure_is_from": "the Materials Project"}, {"formula": "CaAs", "space_group": "P-62m", "share_of_atoms": 0.333, "formation_energy_eV_per_atom": -1.288, "structure_is_from": "the Materials Project"}, {"formula": "NiAs2", "space_group": "Pnnm", "share_of_atoms": 0.25, "formation_energy_eV_per_atom": -0.28, "structure_is_from": "the Materials Project"}], "energy_above_that_mixture_meV_per_atom": 48}, "structure": {"origin_choice": 2, "cell": {"a": 3.947, "c": 9.834}, "sites": [["Ca", "2c", 0.25, 0.25, 0.2626], ["Ni", "2a", 0.75, 0.25, 0], ["As", "2b", 0.75, 0.25, 0.5], ["As", "2c", 0.25, 0.25, 0.8733]], "relaxed_in": "r²SCAN", "before_relaxation": {"source": "a calculated one from the Alexandria database", "space_group": "P4/nmm", "origin_choice": 2, "cell": {"a": 3.988, "c": 9.799}, "sites": [["Ca", "2c", 0.25, 0.25, 0.2604], ["Ni", "2a", 0.75, 0.25, 0], ["As", "2b", 0.75, 0.25, 0.5], ["As", "2c", 0.25, 0.25, 0.8707]]}}, "notes_on_the_results": {"notes": ["Through its 8 As, Ca shares faces with 4 Ca, edges with 4 Ca and 4 Ni, and corners with 4 Ca and 8 Ni. Through its 4 As, Ni shares edges with 4 Ca and 4 Ni, and corners with 8 Ca and 4 Ni (Ni–As–Ni 115°).", "Another structure of this formula, one from Alexandria in space group Cmcm, lies 9 meV per atom below the crystal. That structure has a formation energy of −0.763 eV per atom and 18.7 Å³ per atom, and is listed with 8 atoms in its primitive cell. On its own mesh of k-points, that structure's gap is zero in r²SCAN.", "No lower state came from starting with parallel or opposed spins."]}, "run_times": {"relaxation_and_ground_state": ["The learned potential PET-OMat, first guess at the structure, which DFT may not use (8 atoms): 9 s on 4 vCPUs (AMD EPYC).", "r²SCAN single point, 9 runs: from 14 s (8 atoms, 200 k-points, light settings) to 34 s (16 atoms, 100 k-points, spin-polarised, light settings) on 4 vCPUs (Intel Xeon), summing to 3.3 min.", "r²SCAN single point, 2 runs (16 atoms, spin-polarised, light settings): 16 s (100 k-points) and 16 s (128 k-points) on 16 vCPUs (Intel Xeon).", "r²SCAN relaxation (8 atoms, 256 k-points, 5 steps): 27 s on 4 vCPUs (Intel Xeon).", "r²SCAN relaxation (8 atoms, 588 k-points, 4 steps): 11 s on 16 vCPUs (Intel Xeon).", "r²SCAN single point with band energies (8 atoms, 294 k-points, bands at 156 k-points): 26 s on 4 vCPUs (Intel Xeon).", "Together these used 29 vCPU-minutes."]}}